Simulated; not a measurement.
{"formula": "Sr3PbS4", "space_group": "Pmmm", "property": "spin–orbit splittings at the band edges", "method": {"name": "r²SCAN with spin–orbit coupling", "program": "dft", "known_error": "In our tests on 11 semiconductors with no atom heavier than tellurium, r²SCAN's split-off energies were typically 5% under the measured ones (in Carrier and Wei, arXiv:cond-mat/0403409), while its gaps are usually too narrow, and its spin splittings have had only one test against measurement (Sakano et al., arXiv:1205.3005)."}, "notes": ["The bands, and so the gap, were made self-consistent with spin–orbit coupling, with no atom moved.", "The crystal has an inversion, which with time reversal keeps every level twofold, so no band's spins are split.", "Coordinates of k are in the reciprocal axes of the conventional cell.", "The remaining notes are on the crystal's structure and ground state.", "The gap in r²SCAN+rVV10 is typically 20 to 30% too narrow, by our tests.", "With spin–orbit coupling a gap in r²SCAN+rVV10 is usually too narrow, so it needn't be nearer the real one than the gap without."], "caution": "The crystal's structure or ground state is in some doubt; see the notes after the results.", "structure": {"cell": {"a": 4.244, "b": 5.993, "c": 8.496}, "sites": [["Sr", "1a", 0, 0, 0], ["Sr", "2t", 0.5, 0.5, 0.2515], ["Pb", "1c", 0, 0, 0.5], ["S", "1e", 0, 0.5, 0], ["S", "1g", 0, 0.5, 0.5], ["S", "2s", 0.5, 0, 0.2486]], "relaxed_in": "r²SCAN+rVV10", "starting_structure": "a calculated one from the Materials Project"}, "values": {"r²SCAN_gap_without_the_coupling_eV": 2.5, "r²SCAN_gap_with_the_coupling_eV": 1.89, "valence_top_at": "zone-boundary point k = (0, 0.5, 0.5)", "conduction_bottom_at": "zone-boundary point k = (0, 0.5, 0.5)", "valence_spin_splitting_meV": 0, "valence_spin_splitting_coefficient_α_eV_Å": 0, "conduction_spin_splitting_meV": 0, "conduction_spin_splitting_coefficient_α_eV_Å": 0}, "ground_state": {"method": "r²SCAN+rVV10", "program": "dft", "energy_above_hull_meV_per_atom": 8, "magnetic_order": "none"}, "notes_on_the_results": {"notes": ["Without the coupling, the conduction edge at the zone-boundary point k = (0.5, 0.5, 0) has three levels within 1.88 eV. With it, the second pair of levels there lies 1.23 eV higher than the first, and the third 2.34 eV higher. The closest fit to one threefold level has a split-off energy of 1.24 eV. That doesn't count as a value, since levels so far apart may be unrelated, and fit by chance.", "Without the coupling, the valence edge isn't a threefold level that lies clear of the other bands, so it gets no split-off energy.", "The remaining notes are on the crystal's structure and ground state.", "The crystal lies 8 meV per atom above another structure of this formula, one from our own calculations in space group Pm-3m."]}, "run_times": {"this_property": ["r²SCAN single point, 2 runs (8 atoms): 7 s (54 k-points) and 13 s (180 k-points) on 4 vCPUs (Intel Xeon).", "r²SCAN single point with band energies, 3 runs (8 atoms, 54 k-points): from 10 s (bands at 24 k-points) to 18 s (bands at 72 k-points) on 4 vCPUs (Intel Xeon), summing to 38 s.", "r²SCAN+SOC single point with band energies (8 atoms, 54 k-points, with a search for the band edges over many further k-points): 7 s on 16 vCPUs (AMD EPYC).", "Together these used 5.7 vCPU-minutes."]}}